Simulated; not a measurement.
{"formula": "Ti2SnN", "space_group": "R3m", "property": "relaxed structure and formation energy", "method": {"name": "r²SCAN", "program": "dft", "known_error": "On compounds other than oxides and halides in our tests, it missed measured formation enthalpies by 0.06 eV per atom and volumes by 1.6% on average. Its competing phases and elements may have used any of our builds. Put on one zero, their energies agreed within 0.13 meV per atom in nine of ten, but about one magnetic run in fifty ended in another state."}, "notes": ["A learned potential took the relaxation's first steps, and DFT finished it. No distortion of lower symmetry was looked for, except any that an order of spins or orbitals brings, so the crystal may be unstable against one.", "The values with spin–orbit coupling rest on a further run, with no atom moved. All the others leave it out.", "The hull is built from a list of measured and predicted phases of these elements, in the same method. Most of those were relaxed by a learned potential and then loosely by DFT, which in a few left the potential's cell as it was.", "In our tests the cohesive energies of 22 transition metals missed by 0.4 eV per atom on average, and a compound carries its elements' errors in proportion.", "The states at the Fermi level are averaged over about 0.1 eV.", "A label such as Ti1 counts that element's sites, in the structure's order.", "The formation energy is relative to ω-Ti (lower in r²SCAN than its usual form), grey Sn and N₂ molecules."], "structure": {"cell": {"a": 3.092, "c": 20.69}, "sites": [["Ti", "3a", 0, 0, 0], ["Ti", "3a", 0, 0, 0.2239], ["Sn", "3a", 0, 0, 0.4444], ["N", "3a", 0, 0, 0.6129]], "relaxed_in": "r²SCAN", "before_relaxation": {"source": "a calculated one from the Alexandria database", "space_group": "R3m", "cell": {"a": 3.123, "c": 20.72}, "sites": [["Ti", "3a", 0, 0, 0], ["Ti", "3a", 0, 0, 0.2259], ["Sn", "3a", 0, 0, 0.4456], ["N", "3a", 0, 0, 0.6138]]}}, "values": {"formation_energy_eV_per_atom": -1.14, "energy_above_hull_meV_per_atom": 30, "cohesive_energy_eV_per_atom": 5.49, "band_gap_eV": 0.0, "states_at_fermi_level_per_eV_per_atom": 0.54, "unenhanced_sommerfeld_coefficient_mJ_per_K2_per_mol_of_atoms": 1.28, "density_g_per_cm3": 6.64, "volume_Å3_per_atom": 14.27, "magnetic_order": "none", "formation_energy_with_spin_orbit_eV_per_atom": -1.14, "band_gap_with_spin_orbit_eV": 0.0, "states_at_fermi_level_with_spin_orbit_per_eV_per_atom": 0.54, "dimensions_of_bonding": 3, "is_polar": true, "nearest_neighbours_Å": {"Ti–N": 2.1, "Ti–Sn": 2.91}, "neighbours": {"Ti1": "3 N at 2.10 Å, 9 Ti (3 at 2.88 and 6 at 3.09 Å) and 3 Sn at 2.91 Å", "Ti2": "3 N at 2.12 Å, 9 Ti (3 at 2.88 and 6 at 3.09 Å) and 3 Sn at 2.94 Å", "Sn": "6 Ti (3 at 2.91 and 3 at 2.94 Å) and 6 Sn at 3.09 Å", "N": "6 Ti (3 at 2.10 and 3 at 2.12 Å) [NTi₆ octahedron, angles 86 to 95°]"}, "lowest_mixture_of_other_formulas": [{"formula": "Ti6N5", "space_group": "C2/m", "share_of_atoms": 0.485, "formation_energy_eV_per_atom": -1.854, "structure_is_from": "Alexandria"}, {"formula": "Ti2Sn3", "space_group": "Cmce", "share_of_atoms": 0.368, "formation_energy_eV_per_atom": -0.303, "structure_is_from": "the Materials Project"}, {"formula": "Ti3SnN", "space_group": "Cmcm", "share_of_atoms": 0.147, "formation_energy_eV_per_atom": -1.076, "structure_is_from": "OQMD"}], "energy_above_that_mixture_meV_per_atom": 30}, "notes_on_the_results": {"notes": ["Through its 3 N, each Ti shares edges with 3 Ti, and corners with 9 Ti (Ti–N–Ti 93 to 179°). That count leaves out Sn.", "Another structure of this formula, one from OQMD in space group P6_3/mmc, lies 20 meV per atom below the crystal. That structure has a formation energy of −1.160 eV per atom and 14.5 Å³ per atom, and is listed with 8 atoms in its primitive cell. On its own mesh of k-points, that structure's gap is zero in r²SCAN.", "No lower state came from starting with parallel or opposed spins."]}, "run_times": {"relaxation_and_ground_state": ["The learned potential PET-MAD, first guess at the structure, which DFT may not use (4 atoms): 12 s on 4 vCPUs (Intel Xeon).", "r²SCAN single point, 9 runs: from 6 s (4 atoms, 784 k-points, light settings) to 17 s (8 atoms, 361 k-points, spin-polarised, light settings) on 4 vCPUs (Intel Xeon), summing to 1.7 min.", "r²SCAN single point, 2 runs (8 atoms, 392 k-points, spin-polarised, light settings): 7 to 12 s each on 16 vCPUs (AMD EPYC).", "r²SCAN relaxation (4 atoms, 722 k-points, 6 steps): 14 s on 4 vCPUs (Intel Xeon).", "r²SCAN relaxation (4 atoms, 4,624 k-points, 6 steps): 15 s on 16 vCPUs (AMD EPYC).", "r²SCAN single point with band energies (4 atoms, 800 k-points, bands at 438 k-points): 15 s on 4 vCPUs (Intel Xeon).", "r²SCAN single point with density of states (4 atoms, 2,700 k-points): 14 s on 4 vCPUs (Intel Xeon).", "r²SCAN+SOC single point with density of states (4 atoms, 2,700 k-points): 21 s on 16 vCPUs (AMD EPYC).", "Together these used 25 vCPU-minutes."]}}